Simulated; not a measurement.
{"film": "organosilicate glass (SiCOH) with one methyl group to each Si", "gas": "H₂", "bond": "Si–O", "reaction": "Si–O + H₂ → Si–H + H–O", "method": "Plane-wave PAW DFT in VASP 6.6.1, at Γ, in fixed periodic cells with one molecule and no spin. The learned potential PET-MAD, with D3(BJ), proposed paths from each bond's roomiest sides, chose the bonds that DFT repeats, and chose the optimiser's steps. r²SCAN+rVV10 converged every minimum and saddle on its own forces at 400 eV, and relaxed down both sides of each saddle. Vibrations, and the energies that an outcome or a doubt quotes, are also at those settings. The other energies are single points at those structures, at 600 eV and with harder PAW datasets for most non-metals, in r²SCAN+rVV10, r²SCAN, rev-vdW-DF2 and PBE0-D3(BJ), of which the last three may prefer other structures. The top and the products were also tried as a triplet and with opposed spins, in r²SCAN+rVV10.", "cells": "The film is modelled by 5 periodic cells, with no surface, which were chosen from 12 for a low energy and a wide gap. Each was built from chosen groups, with no dangling bond, by Wooten, Winer and Weaire's bond switching on our own rough springs, at a chosen 1.3 g/cm³, so its chemistry is assumed, and a deposited film has more defects. The learned potential PET-MAD-S 1.6 then relaxed each, with or without a brief anneal, and kept whichever of 70 or more local disturbances lowered it, and r²SCAN+rVV10 relaxed it to zero stress. This record uses 3 of them, with their atoms relaxed again in VASP.", "atoms_in_a_cell": {"Si": 22, "C": 22, "O": 33, "H": 66}, "check_against_measurements": "These reactions missed our check against the literature, which is thin, and covers only H₂O and H₂ at Si–O, Ge–O, Si–Si and Si–N. With zero-point energies, r²SCAN+rVV10's lowest energies of reaction were 0.5 to 1.6 eV under four measured enthalpies, in silica, a sodium silicate and amorphous silicon, with one sign right. That mean error of 1.1 eV, or 530% of their size, misses both our first mark of 35% and the looser 0.3 eV that replaced it. Looking afterwards, we found each measured value between our lowest and typical ones, so these quickly made cells' most strained bonds are probably weaker than those that such measurements see. Only two of three measured orders were right, as H₂ came out harder to free from silicon than from its nitride. Two barriers met their mark of 25% on average, which says little: H₂'s release from silicon was 36% too high, and SiO₂'s typical barrier for H₂O matched a value that a model only extrapolates from the growth of cracks.", "known_errors": "In 14 such reactions of small molecules, all four functionals put the top too low against CCSD(T), by 0.16 to 0.23 eV on average (12 to 18%). So their agreement doesn't bound the error, and a rate may be 10³ to 10⁴ times too high at 25 °C, though tunnelling would raise the true one. Their energies of reaction were 0.03 to 0.05 eV off (4 to 8%). At 26 bonds in films, none of them a sulphide or selenide, our second DFT code agreed in r²SCAN+rVV10 to about 0.01 eV (1 to 2%). So did a 2×2×2 mesh, but for In₂O₃ and silicon's Si–Si, where it was 0.05 to 0.08 eV higher (3 to 13%). The search can miss the molecule's lowest pose near a bond, which leaves a barrier too low. The rest is by the learned potential. In a cell twice as wide, tops moved by 0.05 eV on average (3%) and products by 0.08 eV (13%), mostly down. The choice of random bonds leaves a typical value unsure by about 0.2 eV (11% of a top, and 27% of an energy of reaction), and a lowest value depends on these cells' few most strained bonds. In eight cases of silicon's compounds with no metal, a search with twice the effort moved no lowest or median top or energy of reaction by over 0.07 eV (7% of their mean size).", "definitions": "The molecule H–Y splits across one of the film's bonds M–X, to give M–Y and X–H. Here M is Si, X is O, and Y is the molecule's other H. Energies over the free gas include the strain of making room in a cell of fixed volume, which a surface would spare, and which can outweigh the bonds' own energies in a dense film or for a large molecule. The molecule reacts alone, inside the film. A second molecule, a surface, a charge or a radical can lower the barrier greatly. Other reactions, as where H goes to an atom that isn't bonded to M, weren't searched, and may be easier or end lower. These products too may lie lower once they have moved further apart. The top is the path's highest saddle, and the barrier counts from the lowest minimum found before it, which is usually the intact molecule near the bond or bound to M. Its way through the film to that minimum isn't included, and may be the slower step. The potential also proposed other forms of the molecule and of the products near the path's two ends, and the ways between those and the path weren't followed. The energy of reaction is that of the products' lowest form found. Where the film relaxed lower once the gas was taken away, energies count from that. Rates are for one bond, by harmonic transition-state theory, with no tunnelling or back reaction. Only the molecule, M, X and X's own H vibrate, none more softly than 60 cm⁻¹. A prefactor goes with the barrier as given, and so holds the zero-point term. The rate at 1 bar is the rate once there times the chance that a molecule is there, in equilibrium with an ideal gas, and free energies have each gas at 1 bar. The film needn't last at these temperatures.", "search": "The cells have 198 such bonds. The potential searched 24 at random, and 24 more whose tops or products were their cell's lowest in a quicker look at the rest. At the random ones it found a saddle at 24. Those counts aren't DFT's.", "summary_eV": {"the lowest top over the free gas": {"r²SCAN+rVV10": 2.45, "r²SCAN": 2.53, "rev-vdW-DF2": 2.35, "PBE0-D3(BJ)": 2.39}, "the barrier at the bond with the lowest top": {"r²SCAN+rVV10": 2.55, "r²SCAN": 2.56, "rev-vdW-DF2": 2.47, "PBE0-D3(BJ)": 2.51}, "the lowest energy of reaction": {"r²SCAN+rVV10": 0.81, "r²SCAN": 0.88, "rev-vdW-DF2": 0.71, "PBE0-D3(BJ)": 0.71}, "a typical top over the free gas": {"r²SCAN+rVV10": 2.68, "r²SCAN": 2.77, "rev-vdW-DF2": 2.6, "PBE0-D3(BJ)": 2.65, "note": "It's over 3 bonds."}, "a typical barrier": {"r²SCAN+rVV10": 2.62, "r²SCAN": 2.63, "rev-vdW-DF2": 2.53, "PBE0-D3(BJ)": 2.61, "note": "It's over 3 bonds."}, "a typical energy of reaction": {"r²SCAN+rVV10": 1.22, "r²SCAN": 1.3, "rev-vdW-DF2": 1.19, "PBE0-D3(BJ)": 1.13, "note": "It's over 3 bonds."}}, "methods_agree_on": {"the sign of the lowest energy of reaction": true, "the sign of a typical energy of reaction": true, "the order of the bonds' tops": true, "the order of their energies of reaction": true}, "bonds": [{"cell": 1, "atoms_M_and_X": [20, 66], "chosen_for": "a low top", "outcome": "The path has one saddle.", "over_the_free_gas_and_the_bare_film_eV": {"before the top": {"r²SCAN+rVV10": 0.0, "r²SCAN": 0.08, "rev-vdW-DF2": -0.02, "PBE0-D3(BJ)": -0.02}, "top": {"r²SCAN+rVV10": 2.47, "r²SCAN": 2.56, "rev-vdW-DF2": 2.38, "PBE0-D3(BJ)": 2.42}, "products": {"r²SCAN+rVV10": 1.34, "r²SCAN": 1.45, "rev-vdW-DF2": 1.33, "PBE0-D3(BJ)": 1.25}}, "barrier_eV": {"r²SCAN+rVV10": 2.47, "r²SCAN": 2.48, "rev-vdW-DF2": 2.4, "PBE0-D3(BJ)": 2.45}, "r²SCAN+rVV10": {"zero-point_energies_to_add_eV": {"before the top": 0.07, "top": 0.11, "products": 0.24}, "top's_imaginary_wavenumber_with_the_rest_of_the_film_held_per_cm": 669, "bare_film": {"M's_neighbours_Å": "O 1.64, O 1.65, C 1.85, C 1.86", "X's_neighbours_Å": "Si 1.63, Si 1.64", "angles_at_X_from_M_degrees": [137], "distances_Å": {"M–X": 1.64}, "Bader_charges": {"M": 3.04, "X": -1.64}, "gap_at_Γ_eV": {"r²SCAN+rVV10": 5.91, "PBE0-D3(BJ)": 7.65}}, "before the top": {"distances_Å": {"M–X": 1.64, "M–Y": 4.12, "Y–H": 0.74, "X–H": 2.81}, "Bader_charges": {"M": 3.04, "X": -1.64, "Y": -0.02, "H": 0.02}, "Y's_neighbours_Å": "H 0.74", "gap_at_Γ_eV": {"r²SCAN+rVV10": 5.99, "PBE0-D3(BJ)": 7.75}}, "top": {"distances_Å": {"M–X": 1.86, "M–Y": 1.72, "Y–H": 1.28, "X–H": 1.06}, "Bader_charges": {"M": 2.95, "X": -1.56, "Y": -0.62, "H": 0.6}, "gap_at_Γ_eV": {"r²SCAN+rVV10": 4.96, "PBE0-D3(BJ)": 6.58}}, "products": {"distances_Å": {"M–X": 3.27, "M–Y": 1.48, "Y–H": 2.47, "X–H": 0.98}, "Bader_charges": {"M": 2.88, "X": -1.48, "Y": -0.66, "H": 0.65}, "Y's_neighbours_Å": "Si 1.48", "gap_at_Γ_eV": {"r²SCAN+rVV10": 6.14, "PBE0-D3(BJ)": 7.91}}, "atoms_about_M_at_the_top_Å": "Si(M) 0.00 0.00 0.00; O -0.12 -1.64 0.44; H(Y) 0.64 1.60 -0.10; O(X) 1.52 0.09 1.06; C 0.18 -0.13 -1.86; C -1.58 0.68 0.73; H(H) 1.48 1.09 0.72; H -0.45 0.64 -2.32; H -1.48 0.77 1.82; H -2.42 0.00 0.54; H 1.21 0.08 -2.18; H -1.82 1.67 0.34; H -0.11 -1.11 -2.25; Si 2.29 -0.63 2.37; H 2.97 -1.29 -0.95; H 0.40 1.76 3.19; H 1.10 2.96 2.09; O 1.17 -0.79 3.54; C 2.99 -2.23 1.84; H 2.46 3.00 -1.63; O 3.44 0.40 2.80", "rates": {"25 °C": {"log10_prefactor_per_s": 10.9, "log10_rate_once_there_per_s": -30.9, "log10_rate_at_1_bar_per_s": -36.1, "its_range_over_the_methods": [-37.6, -34.6], "free_energy_of_reaction_eV": 1.88}, "400 °C": {"log10_prefactor_per_s": 10.8, "log10_rate_once_there_per_s": -7.7, "log10_rate_at_1_bar_per_s": -12.3, "its_range_over_the_methods": [-13.0, -11.6], "free_energy_of_reaction_eV": 2.36}, "900 °C": {"log10_prefactor_per_s": 10.6, "log10_rate_once_there_per_s": 0.0, "log10_rate_at_1_bar_per_s": -4.2, "its_range_over_the_methods": [-4.6, -3.8], "free_energy_of_reaction_eV": 2.98}}}}, {"cell": 2, "atoms_M_and_X": [8, 71], "chosen_for": "being typical", "outcome": "The path has one saddle.", "over_the_free_gas_and_the_bare_film_eV": {"before the top": {"r²SCAN+rVV10": 0.03, "r²SCAN": 0.12, "rev-vdW-DF2": 0.04, "PBE0-D3(BJ)": 0.01}, "top": {"r²SCAN+rVV10": 2.71, "r²SCAN": 2.81, "rev-vdW-DF2": 2.63, "PBE0-D3(BJ)": 2.7}, "products": {"r²SCAN+rVV10": 1.18, "r²SCAN": 1.26, "rev-vdW-DF2": 1.15, "PBE0-D3(BJ)": 1.06}}, "barrier_eV": {"r²SCAN+rVV10": 2.68, "r²SCAN": 2.69, "rev-vdW-DF2": 2.58, "PBE0-D3(BJ)": 2.7}, "r²SCAN+rVV10": {"zero-point_energies_to_add_eV": {"before the top": 0.06, "top": 0.1, "products": 0.24}, "top's_imaginary_wavenumber_with_the_rest_of_the_film_held_per_cm": 1002, "bare_film": {"M's_neighbours_Å": "O 1.64, O 1.64, C 1.85, C 1.85", "X's_neighbours_Å": "Si 1.62, Si 1.64", "angles_at_X_from_M_degrees": [149], "distances_Å": {"M–X": 1.64}, "Bader_charges": {"M": 3.04, "X": -1.65}, "gap_at_Γ_eV": {"r²SCAN+rVV10": 5.89, "PBE0-D3(BJ)": 7.66}}, "before the top": {"distances_Å": {"M–X": 1.63, "M–Y": 4.17, "Y–H": 0.74, "X–H": 3.19}, "Bader_charges": {"M": 3.04, "X": -1.65, "Y": 0.02, "H": -0.02}, "Y's_neighbours_Å": "H 0.74", "gap_at_Γ_eV": {"r²SCAN+rVV10": 5.96, "PBE0-D3(BJ)": 7.73}}, "top": {"distances_Å": {"M–X": 2.01, "M–Y": 1.72, "Y–H": 0.98, "X–H": 1.25}, "Bader_charges": {"M": 2.96, "X": -1.51, "Y": -0.49, "H": 0.41}, "gap_at_Γ_eV": {"r²SCAN+rVV10": 5.41, "PBE0-D3(BJ)": 7.12}}, "products": {"distances_Å": {"M–X": 3.6, "M–Y": 1.49, "Y–H": 3.29, "X–H": 0.97}, "Bader_charges": {"M": 2.88, "X": -1.45, "Y": -0.67, "H": 0.63}, "Y's_neighbours_Å": "Si 1.49", "gap_at_Γ_eV": {"r²SCAN+rVV10": 5.97, "PBE0-D3(BJ)": 7.76}}, "atoms_about_M_at_the_top_Å": "Si(M) 0.00 0.00 0.00; O 0.34 -1.45 0.65; H(Y) 1.24 0.20 -1.19; H(H) 0.58 -0.32 -1.70; C -1.75 0.63 0.20; C 1.02 1.23 0.99; O(X) -0.55 -0.84 -1.74; H -1.96 1.40 -0.55; H 0.64 1.27 2.02; H -1.89 1.07 1.20; H -2.48 -0.17 0.05; H 0.96 2.23 0.56; H 2.07 0.93 1.03; H 2.61 -1.74 0.06; Si -1.34 -0.72 -3.16; H -2.09 -2.79 -0.60; H -0.78 -3.71 -1.32; H 2.50 -2.30 -2.35; H 0.44 0.75 -4.06; C -0.66 0.74 -4.06; O -2.95 -0.55 -2.95; O -1.08 -2.13 -3.95", "rates": {"25 °C": {"log10_prefactor_per_s": 11.0, "log10_rate_once_there_per_s": -34.3, "log10_rate_at_1_bar_per_s": -39.9, "its_range_over_the_methods": [-41.5, -38.4], "free_energy_of_reaction_eV": 1.72}, "400 °C": {"log10_prefactor_per_s": 10.8, "log10_rate_once_there_per_s": -9.2, "log10_rate_at_1_bar_per_s": -14.0, "its_range_over_the_methods": [-14.7, -13.3], "free_energy_of_reaction_eV": 2.19}, "900 °C": {"log10_prefactor_per_s": 10.6, "log10_rate_once_there_per_s": -0.9, "log10_rate_at_1_bar_per_s": -5.1, "its_range_over_the_methods": [-5.5, -4.8], "free_energy_of_reaction_eV": 2.82}}}}, {"cell": 2, "atoms_M_and_X": [19, 49], "chosen_for": "being typical", "outcome": "The path has one saddle.", "over_the_free_gas_and_the_bare_film_eV": {"before the top": {"r²SCAN+rVV10": 0.02, "r²SCAN": 0.09, "rev-vdW-DF2": 0.03, "PBE0-D3(BJ)": -0.01}, "top": {"r²SCAN+rVV10": 2.69, "r²SCAN": 2.76, "rev-vdW-DF2": 2.6, "PBE0-D3(BJ)": 2.63}, "products": {"r²SCAN+rVV10": 1.27, "r²SCAN": 1.35, "rev-vdW-DF2": 1.27, "PBE0-D3(BJ)": 1.19}}, "barrier_eV": {"r²SCAN+rVV10": 2.67, "r²SCAN": 2.67, "rev-vdW-DF2": 2.56, "PBE0-D3(BJ)": 2.64}, "r²SCAN+rVV10": {"zero-point_energies_to_add_eV": {"before the top": 0.07, "top": 0.12, "products": 0.24}, "top's_imaginary_wavenumber_with_the_rest_of_the_film_held_per_cm": 513, "bare_film": {"M's_neighbours_Å": "O 1.63, O 1.63, O 1.63, C 1.84", "X's_neighbours_Å": "Si 1.63, Si 1.63", "angles_at_X_from_M_degrees": [148], "distances_Å": {"M–X": 1.63}, "Bader_charges": {"M": 3.15, "X": -1.65}, "gap_at_Γ_eV": {"r²SCAN+rVV10": 5.89, "PBE0-D3(BJ)": 7.66}}, "before the top": {"distances_Å": {"M–X": 1.63, "M–Y": 3.51, "Y–H": 0.74, "X–H": 3.33}, "Bader_charges": {"M": 3.15, "X": -1.65, "Y": -0.03, "H": 0.02}, "Y's_neighbours_Å": "H 0.74", "gap_at_Γ_eV": {"r²SCAN+rVV10": 5.96, "PBE0-D3(BJ)": 7.73}}, "top": {"distances_Å": {"M–X": 1.92, "M–Y": 1.68, "Y–H": 1.21, "X–H": 1.08}, "Bader_charges": {"M": 3.07, "X": -1.53, "Y": -0.62, "H": 0.56}, "gap_at_Γ_eV": {"r²SCAN+rVV10": 5.2, "PBE0-D3(BJ)": 6.9}}, "products": {"distances_Å": {"M–X": 2.95, "M–Y": 1.48, "Y–H": 2.88, "X–H": 0.97}, "Bader_charges": {"M": 3.02, "X": -1.45, "Y": -0.67, "H": 0.63}, "Y's_neighbours_Å": "Si 1.48", "gap_at_Γ_eV": {"r²SCAN+rVV10": 5.82, "PBE0-D3(BJ)": 7.6}}, "atoms_about_M_at_the_top_Å": "Si(M) 0.00 0.00 0.00; O -0.66 -0.71 -1.33; O 1.38 -0.91 0.19; H(Y) -1.02 1.31 -0.23; C -0.83 -0.35 1.62; H(H) 0.04 1.86 -0.44; O(X) 1.07 1.55 -0.38; H -1.82 -0.75 1.39; H -1.00 0.57 2.20; H -0.29 -1.07 2.24; Si 2.18 2.78 -0.09; H -3.44 0.59 -1.84; O 3.23 2.31 1.05; H -2.27 3.18 1.48; H 0.26 4.31 -0.15; C 1.16 4.20 0.47; O 2.98 3.10 -1.46", "rates": {"25 °C": {"log10_prefactor_per_s": 10.9, "log10_rate_once_there_per_s": -34.3, "log10_rate_at_1_bar_per_s": -39.8, "its_range_over_the_methods": [-41.0, -38.3], "free_energy_of_reaction_eV": 1.82}, "400 °C": {"log10_prefactor_per_s": 10.8, "log10_rate_once_there_per_s": -9.2, "log10_rate_at_1_bar_per_s": -14.0, "its_range_over_the_methods": [-14.5, -13.3], "free_energy_of_reaction_eV": 2.29}, "900 °C": {"log10_prefactor_per_s": 10.6, "log10_rate_once_there_per_s": -0.8, "log10_rate_at_1_bar_per_s": -5.2, "its_range_over_the_methods": [-5.5, -4.8], "free_energy_of_reaction_eV": 2.91}}}}, {"cell": 2, "atoms_M_and_X": [22, 72], "chosen_for": "low products", "outcome": "The path has one saddle.", "over_the_free_gas_and_the_bare_film_eV": {"before the top": {"r²SCAN+rVV10": 0.25, "r²SCAN": 0.34, "rev-vdW-DF2": 0.35, "PBE0-D3(BJ)": 0.22}, "top": {"r²SCAN+rVV10": 2.52, "r²SCAN": 2.61, "rev-vdW-DF2": 2.45, "PBE0-D3(BJ)": 2.48}, "products": {"r²SCAN+rVV10": 0.81, "r²SCAN": 0.88, "rev-vdW-DF2": 0.71, "PBE0-D3(BJ)": 0.71}}, "barrier_eV": {"r²SCAN+rVV10": 2.27, "r²SCAN": 2.27, "rev-vdW-DF2": 2.09, "PBE0-D3(BJ)": 2.26}, "r²SCAN+rVV10": {"zero-point_energies_to_add_eV": {"before the top": 0.11, "top": 0.12, "products": 0.24}, "top's_imaginary_wavenumber_with_the_rest_of_the_film_held_per_cm": 766, "bare_film": {"M's_neighbours_Å": "O 1.62, O 1.63, O 1.63, C 1.84", "X's_neighbours_Å": "Si 1.63, Si 1.64", "angles_at_X_from_M_degrees": [135], "distances_Å": {"M–X": 1.63}, "Bader_charges": {"M": 3.15, "X": -1.64}, "gap_at_Γ_eV": {"r²SCAN+rVV10": 5.89, "PBE0-D3(BJ)": 7.66}}, "before the top": {"distances_Å": {"M–X": 1.63, "M–Y": 3.14, "Y–H": 0.74, "X–H": 2.24}, "Bader_charges": {"M": 3.15, "X": -1.64, "Y": -0.01, "H": 0.01}, "Y's_neighbours_Å": "H 0.74", "gap_at_Γ_eV": {"r²SCAN+rVV10": 5.93, "PBE0-D3(BJ)": 7.68}}, "top": {"distances_Å": {"M–X": 1.86, "M–Y": 1.72, "Y–H": 1.22, "X–H": 1.08}, "Bader_charges": {"M": 3.07, "X": -1.54, "Y": -0.62, "H": 0.57}, "gap_at_Γ_eV": {"r²SCAN+rVV10": 5.09, "PBE0-D3(BJ)": 6.75}}, "products": {"distances_Å": {"M–X": 3.66, "M–Y": 1.48, "Y–H": 3.01, "X–H": 0.97}, "Bader_charges": {"M": 3.01, "X": -1.48, "Y": -0.68, "H": 0.66}, "Y's_neighbours_Å": "Si 1.48", "gap_at_Γ_eV": {"r²SCAN+rVV10": 5.88, "PBE0-D3(BJ)": 7.67}}, "atoms_about_M_at_the_top_Å": "Si(M) 0.00 0.00 0.00; O -1.28 -1.00 -0.18; O -0.75 1.48 0.25; H(Y) 1.11 -1.30 0.21; O(X) 0.46 -0.10 1.80; C 0.96 0.47 -1.53; H(H) 1.03 -0.91 1.37; H 0.33 1.04 -2.21; H 1.81 1.11 -1.26; H 1.36 -0.42 -2.02; Si -1.42 -2.61 -0.36; Si 0.96 0.97 3.00; H 0.29 -3.48 1.17; C 2.09 2.16 2.18; O -0.36 1.64 3.62; H 2.47 -2.57 1.98; O 1.71 0.04 4.10", "rates": {"25 °C": {"log10_prefactor_per_s": 12.2, "log10_rate_once_there_per_s": -26.3, "log10_rate_at_1_bar_per_s": -37.0, "its_range_over_the_methods": [-38.5, -35.7], "free_energy_of_reaction_eV": 1.35}, "400 °C": {"log10_prefactor_per_s": 11.9, "log10_rate_once_there_per_s": -5.1, "log10_rate_at_1_bar_per_s": -12.7, "its_range_over_the_methods": [-13.4, -12.2], "free_energy_of_reaction_eV": 1.82}, "900 °C": {"log10_prefactor_per_s": 11.7, "log10_rate_once_there_per_s": 2.0, "log10_rate_at_1_bar_per_s": -4.5, "its_range_over_the_methods": [-4.9, -4.2], "free_energy_of_reaction_eV": 2.45}}}}, {"cell": 3, "atoms_M_and_X": [18, 61], "chosen_for": "a low top", "outcome": "The path has one saddle. The products' lowest form is 0.17 eV under the path's own end.", "over_the_free_gas_and_the_bare_film_eV": {"before the top": {"r²SCAN+rVV10": -0.1, "r²SCAN": -0.03, "rev-vdW-DF2": -0.12, "PBE0-D3(BJ)": -0.12}, "top": {"r²SCAN+rVV10": 2.45, "r²SCAN": 2.53, "rev-vdW-DF2": 2.35, "PBE0-D3(BJ)": 2.39}, "products": {"r²SCAN+rVV10": 1.26, "r²SCAN": 1.36, "rev-vdW-DF2": 1.22, "PBE0-D3(BJ)": 1.16}}, "barrier_eV": {"r²SCAN+rVV10": 2.55, "r²SCAN": 2.56, "rev-vdW-DF2": 2.47, "PBE0-D3(BJ)": 2.51}, "r²SCAN+rVV10": {"zero-point_energies_to_add_eV": {"before the top": 0.03, "top": 0.11, "products": 0.25}, "top's_imaginary_wavenumber_with_the_rest_of_the_film_held_per_cm": 863, "bare_film": {"M's_neighbours_Å": "O 1.62, O 1.63, O 1.63, C 1.84", "X's_neighbours_Å": "Si 1.63, Si 1.63", "angles_at_X_from_M_degrees": [132], "distances_Å": {"M–X": 1.63}, "Bader_charges": {"M": 3.16, "X": -1.64}, "gap_at_Γ_eV": {"r²SCAN+rVV10": 5.89, "PBE0-D3(BJ)": 7.6}}, "before the top": {"distances_Å": {"M–X": 1.63, "M–Y": 4.05, "Y–H": 0.75, "X–H": 2.81}, "Bader_charges": {"M": 3.16, "X": -1.64, "Y": -0.02, "H": 0.02}, "Y's_neighbours_Å": "H 0.75", "gap_at_Γ_eV": {"r²SCAN+rVV10": 5.95, "PBE0-D3(BJ)": 7.66}}, "top": {"distances_Å": {"M–X": 1.81, "M–Y": 1.74, "Y–H": 1.25, "X–H": 1.07}, "Bader_charges": {"M": 3.08, "X": -1.55, "Y": -0.62, "H": 0.59}, "gap_at_Γ_eV": {"r²SCAN+rVV10": 5.06, "PBE0-D3(BJ)": 6.71}}, "products": {"distances_Å": {"M–X": 3.38, "M–Y": 1.47, "Y–H": 2.49, "X–H": 0.97}, "Bader_charges": {"M": 3.01, "X": -1.47, "Y": -0.66, "H": 0.65}, "Y's_neighbours_Å": "Si 1.47", "gap_at_Γ_eV": {"r²SCAN+rVV10": 5.98, "PBE0-D3(BJ)": 7.7}}, "atoms_about_M_at_the_top_Å": "Si(M) 0.00 0.00 0.00; O 0.23 -0.16 -1.61; O -1.33 1.03 0.00; H(Y) 1.62 -0.56 0.27; O(X) 0.91 1.30 0.87; C -0.65 -1.48 0.92; H(H) 1.69 0.57 0.81; H -0.47 -1.34 2.00; H -0.12 -2.39 0.63; H -1.72 -1.62 0.78; Si 0.71 2.85 1.50; H 2.42 -2.52 1.01; H 2.01 -2.56 -1.93; O -0.53 2.77 2.54; C 0.39 4.04 0.14; O 2.11 3.07 2.29; H 4.04 0.88 1.95", "rates": {"25 °C": {"log10_prefactor_per_s": 9.5, "log10_rate_once_there_per_s": -33.5, "log10_rate_at_1_bar_per_s": -35.5, "its_range_over_the_methods": [-37.0, -33.9], "free_energy_of_reaction_eV": 1.81}, "400 °C": {"log10_prefactor_per_s": 9.5, "log10_rate_once_there_per_s": -9.6, "log10_rate_at_1_bar_per_s": -12.0, "its_range_over_the_methods": [-12.7, -11.3], "free_energy_of_reaction_eV": 2.28}, "900 °C": {"log10_prefactor_per_s": 9.3, "log10_rate_once_there_per_s": -1.6, "log10_rate_at_1_bar_per_s": -4.0, "its_range_over_the_methods": [-4.4, -3.6], "free_energy_of_reaction_eV": 2.91}}}}, {"cell": 3, "atoms_M_and_X": [19, 58], "chosen_for": "being typical", "outcome": "The path has one saddle. The products' lowest form is 0.05 eV under the path's own end.", "over_the_free_gas_and_the_bare_film_eV": {"before the top": {"r²SCAN+rVV10": 0.14, "r²SCAN": 0.22, "rev-vdW-DF2": 0.13, "PBE0-D3(BJ)": 0.12}, "top": {"r²SCAN+rVV10": 2.65, "r²SCAN": 2.75, "rev-vdW-DF2": 2.57, "PBE0-D3(BJ)": 2.63}, "products": {"r²SCAN+rVV10": 1.21, "r²SCAN": 1.3, "rev-vdW-DF2": 1.14, "PBE0-D3(BJ)": 1.14}}, "barrier_eV": {"r²SCAN+rVV10": 2.51, "r²SCAN": 2.53, "rev-vdW-DF2": 2.44, "PBE0-D3(BJ)": 2.51}, "r²SCAN+rVV10": {"zero-point_energies_to_add_eV": {"before the top": 0.07, "top": 0.11, "products": 0.24}, "top's_imaginary_wavenumber_with_the_rest_of_the_film_held_per_cm": 892, "bare_film": {"M's_neighbours_Å": "O 1.62, O 1.63, O 1.63, C 1.84", "X's_neighbours_Å": "Si 1.63, Si 1.63", "angles_at_X_from_M_degrees": [133], "distances_Å": {"M–X": 1.63}, "Bader_charges": {"M": 3.15, "X": -1.64}, "gap_at_Γ_eV": {"r²SCAN+rVV10": 5.89, "PBE0-D3(BJ)": 7.6}}, "before the top": {"distances_Å": {"M–X": 1.63, "M–Y": 3.71, "Y–H": 0.74, "X–H": 2.54}, "Bader_charges": {"M": 3.15, "X": -1.64, "Y": -0.02, "H": 0.02}, "Y's_neighbours_Å": "H 0.74", "gap_at_Γ_eV": {"r²SCAN+rVV10": 5.92, "PBE0-D3(BJ)": 7.65}}, "top": {"distances_Å": {"M–X": 1.9, "M–Y": 1.7, "Y–H": 1.15, "X–H": 1.11}, "Bader_charges": {"M": 3.07, "X": -1.52, "Y": -0.59, "H": 0.53}, "gap_at_Γ_eV": {"r²SCAN+rVV10": 5.11, "PBE0-D3(BJ)": 6.72}}, "products": {"distances_Å": {"M–X": 3.18, "M–Y": 1.47, "Y–H": 2.85, "X–H": 0.97}, "Bader_charges": {"M": 3.01, "X": -1.46, "Y": -0.66, "H": 0.64}, "Y's_neighbours_Å": "Si 1.47", "gap_at_Γ_eV": {"r²SCAN+rVV10": 5.9, "PBE0-D3(BJ)": 7.61}}, "atoms_about_M_at_the_top_Å": "Si(M) 0.00 0.00 0.00; O 0.25 1.55 -0.43; O 0.21 -0.01 1.65; H(Y) -0.77 -0.49 -1.43; C 1.35 -1.21 -0.48; H(H) -1.70 -0.29 -0.77; O(X) -1.88 0.03 0.28; H 0.95 -2.23 -0.37; H 1.63 -1.07 -1.53; H 2.23 -1.13 0.17; Si -2.80 -0.94 1.28; O -2.14 -2.41 1.11; O -1.09 1.93 -2.66; C -2.77 -0.37 3.01; H -0.08 -0.61 -4.09; H -3.64 0.08 -2.08; H -2.59 -0.73 -3.25; H -1.42 -2.93 -2.75; O -4.30 -0.91 0.66; C -3.28 0.11 -3.11", "rates": {"25 °C": {"log10_prefactor_per_s": 11.0, "log10_rate_once_there_per_s": -31.4, "log10_rate_at_1_bar_per_s": -39.2, "its_range_over_the_methods": [-40.8, -37.8], "free_energy_of_reaction_eV": 1.74}, "400 °C": {"log10_prefactor_per_s": 10.8, "log10_rate_once_there_per_s": -7.9, "log10_rate_at_1_bar_per_s": -13.7, "its_range_over_the_methods": [-14.5, -13.1], "free_energy_of_reaction_eV": 2.21}, "900 °C": {"log10_prefactor_per_s": 10.6, "log10_rate_once_there_per_s": -0.1, "log10_rate_at_1_bar_per_s": -5.1, "its_range_over_the_methods": [-5.5, -4.7], "free_energy_of_reaction_eV": 2.82}}}}], "run_times": ["r²SCAN+rVV10 relaxation of the film alone, in VASP, 3 runs (143 atoms): 249 to 513 s each on 16 vCPUs (Intel Xeon).", "a search for the reaction's paths with the learned potential PET-MAD and D3(BJ), 3 runs (145 atoms): 4,280 to 4,453 s each on 8 vCPUs (AMD EPYC).", "r²SCAN+rVV10 search for the saddle and its two sides, in VASP, with the learned potential PET-MAD choosing the steps, 6 runs (145 atoms): 2,068 to 3,155 s each on 16 vCPUs (AMD EPYC, Intel Xeon).", "r²SCAN+rVV10 relaxation of the products, in VASP, with the learned potential PET-MAD choosing the steps, 6 runs (145 atoms): 146 to 621 s each on 16 vCPUs (AMD EPYC).", "single points in r²SCAN+rVV10, then rev-vdW-DF2, then r²SCAN, then PBE0-D3(BJ), in VASP, 22 runs (2 to 145 atoms): 162 to 1,812 s each on 16 vCPUs (AMD EPYC, Intel Xeon).", "r²SCAN+rVV10 vibrations of the reacting atoms, by finite differences, in VASP, 24 runs (143 to 145 atoms): 480 to 1,469 s each on 16 vCPUs (AMD EPYC, Intel Xeon).", "r²SCAN+rVV10 single points with no spin, opposed spins and as a triplet, in VASP, 12 runs (145 atoms): 404 to 1,639 s each on 16 vCPUs (AMD EPYC, Intel Xeon).", "r²SCAN+rVV10 relaxation of the film once the gas is taken out, in VASP, with the learned potential PET-MAD choosing the steps, 6 runs (143 atoms): 194 to 823 s each on 16 vCPUs (AMD EPYC).", "r²SCAN+rVV10 relaxation and vibrations of the free gas, in VASP (2 atoms): 198 s on 16 vCPUs (AMD EPYC)."]}